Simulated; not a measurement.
{"formula": "Mn3FeCo4", "space_group": "P4/mmm", "property": "magnetic ground state among collinear orders", "method": {"name": "r²SCAN", "program": "dft", "known_error": "On metals of V to Ni other than oxides and halides in our tests, it told rightly whether a magnet has a net moment or is an antiferromagnet in 82 of 96, made strong magnets' net moments 14% too large on average, and gave moments to 13 of 22 that have no magnetic order. Its competing phases and elements may have used one too. Put on one zero, their energies agreed within 0.13 meV per atom in nine of ten, but about one magnetic run in fifty ended in another state."}, "notes": ["The moments are spins alone, and a site's is that within a sphere whose radius is about 0.4 of its atom's shortest bond.", "A label such as Mn1 counts that element's sites, in the structure's order.", "The polarisation is averaged over about 0.1 eV.", "Moments that are too large can reverse the polarisation's sign, as they do in iron.", "r²SCAN puts the magnetic metals Cr, Fe and Co too low in energy beside many of their compounds, so one that has been made can seem unstable, most of all where that element is among its competing phases.", "In our tests r²SCAN made most magnetic metals' net moments too large, a few by over half. A weak moment can be several times too large, and even a large one may not be real.", "r²SCAN's large moments on Mn made several metals' volumes over 5% too large in our tests."], "caution": "Some of these results are doubtful; see the notes after them.", "structure": {"cell": {"a": 2.84, "c": 11.39}, "sites": [["Mn", "1a", 0, 0, 0], ["Mn", "2g", 0, 0, 0.2495], ["Fe", "1b", 0, 0, 0.5], ["Co", "2h", 0.5, 0.5, 0.1241], ["Co", "2h", 0.5, 0.5, 0.3789]], "relaxed_in": "r²SCAN", "starting_structure": "a calculated one from the Alexandria database"}, "values": {"magnetic_order": "ferromagnetic", "kind_of_order_is_decided_in_this_method": true, "net_moment_μB_per_formula_unit": 17.12, "magnetisation_T": 2.17, "site_moments_μB": {"Mn1": 2.97, "Mn2": 3.13, "Fe": 2.96, "Co1": 1.13, "Co2": 1.68}, "spin_polarisation_at_fermi_level_percent": 79, "list_of_orders": [{"order": "parallel spins", "energy_meV_per_magnetic_atom": 0}, {"order": "spins opposed in none of the Co2–Fe pairs at 2.44 Å, none of the Co1–Mn1 pairs at 2.46 Å, all of the Co1–Mn2 pairs at 2.46 Å and none of the Co2–Mn2 pairs at 2.49 Å", "energy_meV_per_magnetic_atom": 95}, {"order": "spins opposed in none of the Co2–Fe pairs at 2.44 Å, all of the Co1–Mn1 pairs at 2.46 Å, none of the Co1–Mn2 pairs at 2.46 Å and none of the Co2–Mn2 pairs at 2.49 Å", "energy_meV_per_magnetic_atom": 102}, {"order": "spins opposed in all of the Co2–Fe pairs at 2.44 Å, none of the Co1–Mn1 pairs at 2.46 Å, none of the Co1–Mn2 pairs at 2.46 Å and none of the Co2–Mn2 pairs at 2.49 Å (0.8 to 1.3 μB on Co)", "energy_meV_per_magnetic_atom": 194}]}, "ground_state": {"method": "r²SCAN", "program": "dft", "energy_above_hull_meV_per_atom": 48}, "notes_on_the_results": {"notes": ["By their coarse meshes of k-points, the list's energies can be several meV off.", "This is the lowest state found from 39 collinear starts. The list's distances and energies, per Mn or Fe or Co atom, are from rougher runs with fewer k-points, on the structure relaxed from parallel spins. With the two compared states relaxed and with the full k-points, the best other state lies 86 meV per Mn or Fe or Co atom higher. The list leaves out further states, from +112 up.", "It isn't a half-metal: the minority spin has a gap of 0.10 eV, but the Fermi level lies 0.23 eV below it."]}}